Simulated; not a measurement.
{"formula": "Mg4AgAl", "space_group": "I422", "property": "electric field gradients and quadrupole couplings", "method": {"name": "r²SCAN", "program": "dft", "known_error": "In our tests on 74 crystals, 83 quadrupole couplings of various elements lay typically 10% from the measured ones, and within 25% four times in five, though small ones can be far off."}, "notes": ["The gradients are for atoms at rest. Vzz is the tensor's principal value of largest size. A coupling is the size of eQVzz/h, for the isotope's tabulated quadrupole moment Q (Stone, IAEA, INDC(NDS)-0833, 2021)."], "caution": "Some of these results are doubtful; see the notes after them.", "values": {"sites": {"Mg": {"Vzz_1e21_V_per_m2": 0.99, "asymmetry": 0.58, "isotope": "25Mg", "quadrupole_coupling_size_MHz": 4.75, "highest_NQR_line_MHz": 1.35}, "Ag": {"Vzz_1e21_V_per_m2": -3.4, "asymmetry": 0.0}, "Al": {"Vzz_1e21_V_per_m2": -0.63, "asymmetry": 0.0, "Vzz_axis": "along c (towards a neighbouring Ag)", "isotope": "27Al", "quadrupole_coupling_size_MHz": 2.23, "highest_NQR_line_MHz": 0.668}}}, "structure": {"cell": {"a": 6.799, "c": 5.347}, "sites": [["Mg", "8j", 0.3396, 0.8396, 0.25], ["Ag", "2a", 0, 0, 0], ["Al", "2b", 0, 0, 0.5]], "relaxed_in": "r²SCAN", "starting_structure": "a calculated one from the Alexandria database"}, "ground_state": {"method": "r²SCAN", "program": "dft", "energy_above_hull_meV_per_atom": 31, "magnetic_order": "none"}, "notes_on_the_results": {"notes": ["By Löwdin's projections, Al's p orbital along the axis of Vzz holds 1.16 electrons, and the two across it 1.25 each on average. These counts move charge from anions to cations, so they compare only between sites with like neighbours, and to about 0.03 electron. In our tests an imbalance of under 0.2 electron followed the gradient poorly.", "At Mg and Ag, a coarser mesh of k-points may change the gradient by up to a quarter, or by 0.04 × 10²¹ V/m² where it is small."]}, "run_times": {"this_property": ["r²SCAN single point with electric field gradients (6 atoms, 15×15×15 k-mesh): 12 s on 16 vCPUs (AMD EPYC).", "r²SCAN single point with electric field gradients (6 atoms, 1,536 k-points): 22 s on 4 vCPUs (Intel Xeon).", "r²SCAN single point (6 atoms, 720 k-points): 13 s on 4 vCPUs (AMD EPYC).", "Together these used 5.5 vCPU-minutes."]}}